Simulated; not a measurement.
{"formula": "Tl4CdV5O15Cl", "space_group": "P4", "property": "electronic permittivity and Born charges", "method": {"name": "HSE06 perturbation theory, with the ions held, on the structure from r²SCAN", "program": "dft", "known_error": "In our tests of HSE06 on 19 crystals without moments, the electronic permittivity was typically 2% from the measured one, and at worst 35% too low."}, "notes": ["The indices and the reflectance, at normal incidence, hold well below the gap and above the vibrations, and the polarisability is by Clausius and Mossotti's relation. A single permittivity is a mean over directions, and the single index and the reflectance follow from the mean electronic permittivity. The principal indices are listed lowest first, and the birefringence is their spread.", "Tensors have x along a and y in the plane of a and b, and a Born tensor is that of the atom at its site's listed position, with a row for each direction of the field. An element's sites are numbered in the structure's order.", "The structure's stability wasn't tested in HSE06.", "The values leave out spin–orbit coupling.", "The remaining notes are on the crystal's structure and ground state.", "In our tests on thirteen oxides of pentavalent V, the gap in r²SCAN was from 13% narrower than the measured one to 30% wider, and more often wider."], "structure": {"cell": {"a": 9.127, "c": 5.489}, "sites": [["Tl", "4d", 0.163, 0.3167, 0], ["Cd", "1a", 0, 0, 0.5828], ["V", "1b", 0.5, 0.5, 0.541], ["V", "4d", 0.1431, 0.6199, 0.5216], ["O", "1b", 0.5, 0.5, 0.2533], ["O", "2c", 0, 0.5, 0.6265], ["O", "4d", 0.1168, 0.7874, 0.6409], ["O", "4d", 0.1425, 0.6278, 0.224], ["O", "4d", 0.3092, 0.5516, 0.6317], ["Cl", "1a", 0, 0, 0.1105]], "relaxed_in": "r²SCAN", "starting_structure": "a measured one from the Crystallography Open Database"}, "values": {"electronic_permittivity": 3.89, "refractive_index": 1.97, "principal_refractive_indices": [1.912, 2.001, 2.001], "birefringence": 0.088, "reflectance_below_the_gap": 0.107, "electronic_polarisability_Å3_per_formula_unit": 53.5, "electronic_permittivity_tensor": [[4.0, 0, 0], [0, 4.0, 0], [0, 0, 3.66]], "born_charges_e": [{"site": "Tl", "mean": 1.79, "tensor": [[1.67, -0.34, -0.13], [-0.25, 1.89, -0.03], [0.04, 0.16, 1.81]]}, {"site": "Cd", "mean": 2.95, "tensor": [[3.12, 0.23, 0], [-0.23, 3.12, 0], [0, 0, 2.61]]}, {"site": "V1", "mean": 6.0, "tensor": [[7.75, 0.09, 0], [-0.09, 7.75, 0], [0, 0, 2.5]]}, {"site": "V2", "mean": 4.24, "tensor": [[5.01, 0.01, 0.19], [0.01, 3.94, -0.08], [-0.14, 0.44, 3.78]]}, {"site": "O1", "mean": -0.99, "tensor": [[-0.64, -0.01, 0], [0.01, -0.64, 0], [0, 0, -1.69]]}, {"site": "O2", "mean": -2.5, "tensor": [[-3.86, -2.38, 0], [-1.97, -2.48, 0], [0, 0, -1.16]]}, {"site": "O3", "mean": -2.09, "tensor": [[-1.38, 0.49, 0.04], [0.43, -3.28, -0.99], [-0.1, -1.14, -1.61]]}, {"site": "O4", "mean": -1.65, "tensor": [[-0.99, -0.19, -0.15], [-0.19, -0.97, 0.19], [0.06, 0.18, -2.97]]}, {"site": "O5", "mean": -2.67, "tensor": [[-5.39, 1.42, -0.07], [1.31, -1.73, 0.16], [-0.13, 0.2, -0.88]]}, {"site": "Cl", "mean": -1.48, "tensor": [[-1.42, -0.05, 0], [0.05, -1.42, 0], [0, 0, -1.59]]}]}, "ground_state": {"method": "r²SCAN", "program": "dft", "energy_above_hull_meV_per_atom": 0, "magnetic_order": "none"}, "run_times": {"this_property": ["HSE06 single point (26 atoms, 12 k-points): 31 s on 16 vCPUs (Intel Xeon).", "HSE06 DFPT permittivity and Born charges with their ground state (26 atoms, 12 k-points, further k-points of its own for the field's response): 88 s on 32 vCPUs (Intel Xeon).", "Together these used 55 vCPU-minutes."]}}